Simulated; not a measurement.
{"reaction": "[Zr(H₂O)₈]⁴⁺ + Cl⁻ ⇌ [ZrCl(H₂O)₇]³⁺ + H₂O", "what": "Binding of Cl⁻, to give Zr(IV) with 1 × chloride, at a net charge of +3", "ligand": {"name": "chloride", "as_a_neutral_molecule": "HCl", "SMILES_without_its_movable_protons,_and_with_its_donors_numbered": "[Cl-:1]"}, "about": "An equilibrium in water at 25 °C and infinite dilution, of the sort that decides what wet etches, cleans and polishes dissolve and keep in solution. A complex here has one central atom, and is given in its lowest form found, with whatever number of bound waters that has. Ions and ligands are crossed to fill series, so many of these species would really precipitate, polymerise or react further, or form too slowly to be seen, and none of that is considered.", "series": ["Binding of Cl⁻, to give M(IV) with 1 × chloride, at a net charge of +3", "Binding of L, with a charge of −1, to give Zr(IV) with 1 × L, at a net charge of +3", "Binding of Cl⁻, to give Zr(IV) with n × chloride, at a net charge of +4 − n"], "method": {"solvent": "There are two models of the water, both inside a continuum. The fuller one gives each solute 12 explicit outer waters, beyond any that are bound to its centre. The other has no outer waters. The continuum has no hydrogen bonds, and hydrates small or highly charged ions too weakly, so without outer waters a reaction that neutralises charge is often too favourable by many powers of ten.", "structures": "The learned potential OrbMol-v2, with a cheap continuum and corrections from DFT, searched the number of bound waters, the donors, the protons' places, the shape and the conformation. The lowest forms were then relaxed in B3LYP-D4 by PySCF, in C-PCM water with SMD's radii, with def2-SVP on H to F, def2-TZVP on heavier atoms (less the main groups' f functions), and diffuse functions on N, chalcogens and halogens. They were ranked by their free energy in ωB97M-V, the main method, less 8 kJ/mol for each bound water, which is our estimate of its gain from outer waters. The lowest was given outer waters, as were any close second and any likely form with one or two more bound waters, which may last only among outer ones. The lowest of those was then taken, by that method and the potential's vibrations, or by DFT's own where those were in doubt. It's used in every method. The model with no outer waters uses the form from which that cluster was begun, which needn't be its own lowest. Except under its clusters, a species is described below as it is with no outer waters.", "outer_waters": "The learned potential searched about 250 arrangements of the outer waters on that form, and B3LYP-D4 relaxed the whole of the likeliest cluster in which the solute keeps its protons and ligands. Its vibrations are from one-sided differences of DFT's forces, less the potential's estimate of their anharmonic error. A solute X has the chemical potential of X(H₂O)₁₂, less that of (H₂O)₁₂ at a twelfth of the liquid's concentration. One minimum so stands for the liquid's many arrangements. Bound waters may come off as it relaxes, which leaves more than 12 outer ones, and those further ones are subtracted at water's own chemical potential. The solute's conformation isn't searched again among the waters, so it may keep an inner hydrogen bond that they would really open. A free ligand, or an ion with only water's ligands, usually has the mean of two or three independent searches. Any CCSD(T) value with outer waters is ωB97M-V's, plus what CCSD(T) changes in the reaction without them, in which each proton is for this counted as H₃O⁺ less H₂O. There is none if a species has another form among the waters.", "free_energies": "All methods share the terms for nuclear motion: a rigid rotor with B3LYP-D4's unscaled harmonic vibrations, from differences of its forces, with Grimme's free-rotor entropy for modes under about 100 cm⁻¹. Small imaginary wavenumbers, which waters' nearly free turns often give, count as real. The terms include the spin's multiplicity and the symmetry number, which for a complex and its clusters is that of its donors on the nearest ideal polyhedron, halved if it's chiral and its ligand isn't. A linear complex has the whole molecule's, if that is larger. Other forms, conformers and orbital degeneracy aren't counted. Solutes are at 1 mol/L, and water is the pure liquid.", "stand_ins": "So it searched again, with a closed-shell element standing in for the centre, for the outer waters of [Zr(H₂O)₈]⁴⁺, and for the outer waters of [ZrCl(H₂O)₇]³⁺. DFT relaxed both results with the real element, and the second was taken if it was clearly lower or a new form.", "energies": "Final energies are single points by PySCF, in the def2-TZVPD basis with density fitting, in SMD's continuum of water at 25 °C, with SMD18's radii for Br and I and at least 2 Å for each metal. Elements past Kr have def2's scalar-relativistic core potentials, and there is no other relativity, no spin–orbit coupling and no counterpoise correction. The second continuum is C-PCM, with 1.2 times the van der Waals radii (1.32 Å for H, and at least 2.4 Å for metals) and no surface tensions. The values in a vacuum are on the same structures. There most ions with two or more negative charges don't bind their last electrons, which only the basis holds in. CCSD(T) is a composite estimate of its basis limit in a vacuum, with ωB97M-V's solvation energy added: Hartree–Fock in quadruple zeta, MP2's correlation extrapolated from triple and quadruple zeta (both by PySCF), and Psi4's DLPNO-CCSD(T) less its local MP2 in triple zeta, with its normal cut-offs, but for a tight one on pairs and looser ones on triples. The bases are jun-cc-pV(n+d)Z for H, B to F and Al to Cl, cc-pwCVnZ for the d block, and aug-cc-pwCVnZ less its highest diffuse shell for the heavier p block, with core potentials from Cu on. The d block's outer cores and the heavier p block's d shells are correlated, and other cores are frozen. On 14 small reactions of ours, the local approximation was 0.014 eV (0.6% of their mean size) from canonical CCSD(T) on average, and at most 0.04 eV (3%), and bound every complex a little too weakly. ", "water": "With outer waters, a water molecule's chemical potential is the step from (H₂O)₁₂ to (H₂O)₁₃, by the means of about 16 searches of each. Without them, it's that of one molecule in the continuum, at 55.34 mol/L.", "properties": "Charges, spins and Wiberg's bond orders are of ωB97M-V's orbitals in SMD, in intrinsic atomic orbitals that are built on the free atoms' Hartree–Fock orbitals. The frontier levels are that calculation's too, where the lowest empty one is often a diffuse state, and the dipole is about the centre of mass.", "tests": "Of 464 species that were searched again with twice the starts, 13 came out over 14 kJ/mol lower with outer waters, which is 2.5 powers of ten in a constant, and 13 as much higher. The largest fall was 25 kJ/mol. Of 925 searches of outer waters on ions that had several, 1 ended over 25 kJ/mol above their middle one, or the lower of two. Such a stray is left out, but wouldn't be noticed in a complex with a ligand, which nearly always has only one. In 189 reactions with no outer waters, ωB97M-V/def2-QZVPPD was 2.9 kJ/mol from the main method on average (4.2% of their free energies' mean size). In 189 reactions with no outer waters, ωB97M-V by Psi4 was 0.9 kJ/mol from the main method on average (1.3% of their free energies' mean size).", "runs": "The runs below include those on rival forms, whose warnings needn't apply to the forms that are used."}, "results": [{"model": "with 12 outer waters", "equation": "[Zr(H₂O)₈]⁴⁺ + Cl⁻ ⇌ [ZrCl(H₂O)₇]³⁺ + H₂O", "known_error": "Against 553 binding constants that were measured, or follow from measured constants, ωB97M-V's values with 12 outer waters were 2.5 powers of ten off on average (50% of their mean size), with a mean error of +1.8. The other methods' average misses were: PBE0-D3(BJ) 3.3, r²SCAN-D4 2.9, CCSD(T) 2.5 (on 131). Between like-charged cases that differ only in the ion or the ligand, the 2741 changes were off by 67% of their measured mean size, and 92% of the 1754 of a power of ten or more had the right sign. Within one oxidation state, the 2708 changes were off by 67% of their measured mean size, and 92% of the 1736 of a power of ten or more had the right sign. The check of ωB97M-V, whose marks were 2 powers of ten, 50% and 85%, was missed. For the 270 with a ligand that we class, like this one, as binding by one donor, the mean error was +0.3, with a standard deviation of 1.9. For the 3 with this case's charges, the mean error was +0.4. For the 8 with this ion, the mean error was −1.1, with a standard deviation of 2.5. For the 39 with this ligand, the mean error was −1.0, with a standard deviation of 2.0.", "scatter": "Independent searches of one solute's outer waters scatter by about 6 kJ/mol, which here is a standard deviation of about 1.3 in the value.", "log₁₀ K of binding": {"ωB97M-V": 0.7, "PBE0-D3(BJ)": 0.7, "r²SCAN-D4": 0.4, "CCSD(T)": 3.9}, "agreement": "The 4 methods agree in sign, and span 3.5. They share the structures and the model of the water, whose errors aren't in that spread."}, {"model": "with no outer waters", "equation": "[Zr(H₂O)₈]⁴⁺ + Cl⁻ ⇌ [ZrCl(H₂O)₇]³⁺ + H₂O", "known_error": "Against 553 binding constants that were measured, or follow from measured constants, ωB97M-V's values with no outer waters were 9.3 powers of ten off on average (185% of their mean size), with a mean error of +9.3. The other methods' average misses were: PBE0-D3(BJ) 10.0, r²SCAN-D4 10.1, LC-ωPBE-D3(BJ) 10.4, CCSD(T) 9.1 (on 188). Between like-charged cases that differ only in the ion or the ligand, the 2741 changes were off by 121% of their measured mean size, and 93% of the 1754 of a power of ten or more had the right sign. Within one oxidation state, the 2708 changes were off by 120% of their measured mean size, and 93% of the 1736 of a power of ten or more had the right sign. The check of ωB97M-V, whose marks were 2 powers of ten, 50% and 85%, was missed. For the 270 with a ligand that we class, like this one, as binding by one donor, the mean error was +6.9, with a standard deviation of 5.1. For the 3 with this case's charges, the mean error was +13.9. For the 8 with this ion, the mean error was +14.1, with a standard deviation of 4.7. For the 39 with this ligand, the mean error was +8.3, with a standard deviation of 4.2.", "log₁₀ K of binding": {"ωB97M-V": 7.5, "PBE0-D3(BJ)": 8.7, "r²SCAN-D4": 8.8, "LC-ωPBE-D3(BJ)": 7.9, "CCSD(T)": 10.7}, "agreement": "The 5 methods agree in sign, and span 3.2, or 43% of ωB97M-V's value. They share the structures and the model of the water, whose errors aren't in that spread.", "in_another_continuum": {"ωB97M-V in C-PCM": 10.2}}], "free_energy's_parts_kJ_per_mol": {"ωB97M-V energy in a vacuum": -1555.4, "ωB97M-V SMD solvation": 1503.6, "B3LYP-D4 nuclear motion, with spin and symmetry": 9.2, "total with no outer waters": -42.6, "ωB97M-V change to the model with outer waters": 38.7, "total with 12 outer waters": -3.9}, "species": [{"species": "[Zr(H₂O)₈]⁴⁺", "spin": "singlet", "coordination_number": 8, "shape": "square antiprismatic", "bonds_to_the_centre": [{"donor": "H₂O", "B3LYP-D4_lengths_Å": [2.207, 2.217, 2.217, 2.22, 2.221, 2.224, 2.224, 2.224], "ωB97M-V_bond_orders": [0.43, 0.43, 0.43, 0.42, 0.42, 0.42, 0.42, 0.42]}], "ωB97M-V_charges_e": {"Zr": 1.92, "H₂O, on average": 0.26}, "most_positive_proton": {"on": "O", "ωB97M-V_charge_e": 0.458, "B3LYP-D4_bond_length_Å": 0.972}, "ωB97M-V_levels_eV": {"highest filled": -13.255, "lowest empty": -0.4}, "ωB97M-V_dipole_D": 5.75, "ωB97M-V_SMD_solvation_energy_kJ_per_mol": -3209.0, "CCSD_T1_diagnostic": 0.012, "B3LYP-D4_zero_point_energy_kJ_per_mol": 519.2, "B3LYP-D4_symmetric_stretch_of_the_bonds_to_the_centre_cm⁻¹": 445, "symmetry_number": 8, "searched": {"relaxations by the learned potential": 264, "constitutions ranked by DFT": 9, "forms that DFT began to relax": 6}, "other_forms": [{"form": "[Zr(H₂O)₉]⁴⁺", "spin": "singlet", "shape": "tricapped trigonal prismatic", "donors": {"H₂O": 9}, "free_energy_above_it_with_no_outer_waters_kJ_per_mol": {"ωB97M-V": 27.7, "PBE0-D3(BJ)": 33.4, "r²SCAN-D4": 24.5, "LC-ωPBE-D3(BJ)": 35.6}}], "its_clusters_with_outer_waters": [{"hydrogen_bonds_given_to_the_outer_waters": 14, "hydrogen_bonds_taken_from_them": 0, "ωB97M-V_charge_on_them_e": 1.17, "B3LYP-D4_bonds_to_the_centre_Å": {"H₂O": [2.184, 2.204, 2.205, 2.205, 2.226, 2.241, 2.246, 2.283]}, "ωB97M-V_chemical_potential_less_that_with_no_outer_waters_kJ_per_mol": -105.7}, {"hydrogen_bonds_given_to_the_outer_waters": 15, "hydrogen_bonds_taken_from_them": 0, "ωB97M-V_charge_on_them_e": 1.21, "B3LYP-D4_bonds_to_the_centre_Å": {"H₂O": [2.178, 2.194, 2.211, 2.228, 2.229, 2.238, 2.26, 2.269]}, "ωB97M-V_chemical_potential_less_that_with_no_outer_waters_kJ_per_mol": -104.1}, {"hydrogen_bonds_given_to_the_outer_waters": 15, "hydrogen_bonds_taken_from_them": 1, "ωB97M-V_charge_on_them_e": 1.17, "B3LYP-D4_bonds_to_the_centre_Å": {"H₂O": [2.182, 2.195, 2.214, 2.232, 2.241, 2.248, 2.263, 2.277]}, "ωB97M-V_chemical_potential_less_that_with_no_outer_waters_kJ_per_mol": -99.6}]}, {"species": "Cl⁻", "spin": "singlet", "ωB97M-V_most_negative_donor's_charge_e": -1.0, "ωB97M-V_levels_eV": {"highest filled": -8.9, "lowest empty": 2.17}, "ωB97M-V_dipole_D": 0.0, "ωB97M-V_SMD_solvation_energy_kJ_per_mol": -269.7, "CCSD_T1_diagnostic": 0.0066, "B3LYP-D4_zero_point_energy_kJ_per_mol": 0.0, "symmetry_number": 1, "its_clusters_with_outer_waters": [{"hydrogen_bonds_given_to_the_outer_waters": 0, "hydrogen_bonds_taken_from_them": 4, "ωB97M-V_charge_on_them_e": -0.25, "ωB97M-V_chemical_potential_less_that_with_no_outer_waters_kJ_per_mol": -32.2}, {"hydrogen_bonds_given_to_the_outer_waters": 0, "hydrogen_bonds_taken_from_them": 4, "ωB97M-V_charge_on_them_e": -0.27, "ωB97M-V_chemical_potential_less_that_with_no_outer_waters_kJ_per_mol": -30.5}, {"hydrogen_bonds_given_to_the_outer_waters": 0, "hydrogen_bonds_taken_from_them": 4, "ωB97M-V_charge_on_them_e": -0.26, "ωB97M-V_chemical_potential_less_that_with_no_outer_waters_kJ_per_mol": -31.9}]}, {"species": "[ZrCl(H₂O)₇]³⁺", "spin": "singlet", "coordination_number": 8, "shape": "dodecahedral", "bonds_to_the_centre": [{"donor": "Cl", "B3LYP-D4_lengths_Å": [2.467], "ωB97M-V_bond_orders": [0.83]}, {"donor": "H₂O", "B3LYP-D4_lengths_Å": [2.206, 2.214, 2.234, 2.266, 2.268, 2.28, 2.293], "ωB97M-V_bond_orders": [0.44, 0.43, 0.4, 0.39, 0.39, 0.38, 0.35]}], "ωB97M-V_charges_e": {"Zr": 1.76, "Cl": -0.45, "H₂O, on average": 0.24}, "most_positive_proton": {"on": "O", "ωB97M-V_charge_e": 0.458, "B3LYP-D4_bond_length_Å": 0.973}, "ωB97M-V_levels_eV": {"highest filled": -11.206, "lowest empty": -0.223}, "ωB97M-V_dipole_D": 17.39, "ωB97M-V_SMD_solvation_energy_kJ_per_mol": -1944.3, "CCSD_T1_diagnostic": 0.0141, "B3LYP-D4_zero_point_energy_kJ_per_mol": 467.6, "symmetry_number": 1, "searched": {"relaxations by the learned potential": 264, "constitutions ranked by DFT": 8, "forms that DFT began to relax": 6}, "other_forms": [{"form": "[ZrCl(H₂O)₈]³⁺", "spin": "singlet", "shape": "tricapped trigonal prismatic", "donors": {"Cl": 1, "H₂O": 8}, "free_energy_above_it_with_no_outer_waters_kJ_per_mol": {"ωB97M-V": 21.2, "PBE0-D3(BJ)": 27.4, "r²SCAN-D4": 20.9, "LC-ωPBE-D3(BJ)": 27.7}}, {"form": "[ZrCl(H₂O)₆]³⁺", "spin": "singlet", "shape": "capped trigonal prismatic", "donors": {"Cl": 1, "H₂O": 6}, "free_energy_above_it_with_no_outer_waters_kJ_per_mol": {"ωB97M-V": 13.7, "PBE0-D3(BJ)": 7.3, "r²SCAN-D4": 14.1, "LC-ωPBE-D3(BJ)": 8.2}}], "B3LYP-D4_harmonic_wavenumbers_cm⁻¹": "48 84 126 134 151 177 191 196 198 213 217 228 234 238 243 249 260 265 274 289 291 296 302 309 321 337 356 357 368 398 419 426 442 462 486 630 668 678 696 704 716 756 1553 1592 1598 1604 1605 1609 1616 3710 3710 3713 3716 3717 3719 3723 3784 3791 3793 3794 3795 3802 3806", "B3LYP-D4_atoms_Å": "Zr 0.000 0.000 0.000; Cl 0.557 2.377 0.359; O 1.439 0.501 -1.696; O -1.226 0.878 -1.694; O 0.196 0.236 2.245; O 1.931 -0.934 0.515; O -0.686 -1.897 1.090; O -0.222 -1.635 -1.507; O -2.091 0.315 0.658; H 1.861 -0.215 -2.204; H 2.111 1.193 -1.570; H -0.727 1.107 -2.498; H -2.018 0.392 -1.988; H 0.179 -0.555 2.812; H 0.790 0.887 2.654; H 2.079 -1.390 1.362; H 2.499 -1.354 -0.154; H -1.534 -2.279 0.804; H -0.054 -2.636 1.140; H 0.089 -2.539 -1.330; H -0.173 -1.487 -2.467; H -2.350 0.153 1.581; H -2.669 1.014 0.307", "forms_compared_with_outer_waters": {"about": "Each is from its own search, and as DFT left it. Their free energies are by ωB97M-V and the learned potential's vibrations, and are unsure by about 10 kJ/mol. ", "forms": [{"form": "[ZrCl(H₂O)₇]³⁺", "spin": "singlet", "shape": "dodecahedral", "donors": {"Cl": 1, "H₂O": 7}, "free_energy_kJ_per_mol": 0}, {"form": "[ZrCl(H₂O)₇]³⁺", "spin": "singlet", "shape": "square antiprismatic", "donors": {"Cl": 1, "H₂O": 7}, "free_energy_kJ_per_mol": 27}]}, "its_clusters_with_outer_waters": [{"hydrogen_bonds_given_to_the_outer_waters": 13, "hydrogen_bonds_taken_from_them": 0, "ωB97M-V_charge_on_them_e": 1.06, "B3LYP-D4_bonds_to_the_centre_Å": {"Cl": [2.546], "H₂O": [2.174, 2.198, 2.207, 2.24, 2.243, 2.289, 2.33]}, "ωB97M-V_chemical_potential_less_that_with_no_outer_waters_kJ_per_mol": -105.0}], "the_first_cluster's_B3LYP-D4_atoms_Å": "Zr 0.000 0.000 0.000; Cl 0.837 2.381 0.333; O 1.479 0.306 -1.658; O -1.186 0.950 -1.645; O 0.316 0.277 2.291; O 1.787 -1.176 0.542; O -0.879 -1.791 1.123; O -0.440 -1.600 -1.442; O -1.906 0.694 0.783; H 1.725 -0.433 -2.269; H 2.310 0.833 -1.503; H -0.766 1.130 -2.523; H -2.046 0.476 -1.822; H 0.712 -0.486 2.778; H 0.834 1.063 2.529; H 1.829 -1.590 1.439; H 2.202 -1.819 -0.103; H -1.831 -1.942 0.863; H -0.421 -2.628 0.887; H -0.240 -2.538 -1.197; H -0.436 -1.499 -2.440; H -2.400 0.318 1.567; H -2.484 1.395 0.367; O 2.731 -3.020 -1.109; H 3.651 -3.315 -1.037; H 2.619 -2.650 -2.018; O -0.218 1.382 -4.144; H -0.739 1.968 -4.715; H 0.701 1.682 -4.230; O -3.444 -2.034 0.352; H -3.504 -1.512 -0.486; H -3.815 -2.907 0.154; O -3.174 -2.040 -4.214; H -3.397 -2.979 -4.098; H -3.681 -1.755 -4.991; O 0.284 -3.905 -0.269; H 1.231 -3.857 -0.534; H -0.022 -4.801 -0.476; O 1.633 -1.955 3.126; H 2.407 -1.910 3.709; H 1.158 -2.764 3.375; O -3.500 -0.394 2.590; H -3.678 -1.108 1.941; H -3.086 -0.836 3.348; O 2.161 -1.696 -3.404; H 1.292 -1.797 -3.848; H 2.801 -1.479 -4.098; O 3.726 1.716 -1.316; H 3.608 2.269 -0.526; H 4.496 1.160 -1.114; O -0.488 -1.381 -4.070; H -0.455 -0.413 -4.235; H -1.412 -1.661 -4.259; O -3.537 2.510 -0.243; H -3.673 3.268 0.349; H -3.163 2.893 -1.052; O -3.449 -0.474 -1.951; H -4.256 0.056 -2.035; H -3.414 -1.035 -2.764"}], "run_times": ["a search by a learned potential (OrbMol-v2, with a cheap continuum), with single points by B3LYP-D4 in C-PCM water in PySCF, 3 runs (3 to 28 atoms): 18 to 307 s each on 8 vCPUs (AMD EPYC, Intel Xeon).", "relaxation of the likeliest forms by B3LYP-D4 in C-PCM water, in PySCF, 2 runs (26 to 28 atoms): 671 to 1,071 s each on 8 vCPUs (AMD EPYC).", "a search by a learned potential (OrbMol-v2, with a cheap continuum), with single points and forces by B3LYP-D4 in C-PCM water in PySCF, 2 runs (23 to 28 atoms): 254 to 306 s each on 8 vCPUs (AMD EPYC).", "relaxation of the likeliest forms by B3LYP-D4 in C-PCM water, in PySCF (3 atoms): 17 s on 4 vCPUs (AMD EPYC).", "vibrations by B3LYP-D4 in C-PCM water, in PySCF (3 atoms): 5 s on 4 vCPUs (AMD EPYC).", "def2-TZVPD single points in PySCF, in four functionals in SMD water, and in ωB97M-V also in C-PCM and a vacuum, 10 runs (1 to 28 atoms): 9 to 921 s each on 4 vCPUs (AMD EPYC, Intel Xeon).", "vibrations by B3LYP-D4 in C-PCM water, in PySCF, 5 runs (20 to 28 atoms): 277 to 1,192 s each on 16 vCPUs (AMD EPYC, Intel Xeon).", "a search of outer waters by a learned potential (OrbMol-v2, with a cheap continuum), 8 runs (37 to 62 atoms): 419 to 1,264 s each on 32 vCPUs (AMD EPYC).", "relaxation with outer waters by B3LYP-D4 in C-PCM water, in PySCF, 13 runs (37 to 62 atoms): 310 to 2,671 s each on 16 vCPUs (AMD EPYC, Intel Xeon).", "a search of outer waters by a learned potential (OrbMol-v2, with a cheap continuum), with a closed-shell stand-in for the centre, 5 runs (59 to 62 atoms): 1,680 to 2,415 s each on 32 vCPUs (AMD EPYC).", "vibrations with outer waters by B3LYP-D4 in C-PCM water, in PySCF, 15 runs (37 to 61 atoms): 642 to 2,476 s each on 32 vCPUs (AMD EPYC, Intel Xeon).", "def2-TZVPD single points in PySCF, in three functionals in SMD water, 5 runs (59 to 62 atoms): 836 to 1,033 s each on 32 vCPUs (AMD EPYC).", "single point by B3LYP-D4 in C-PCM water, in PySCF (1 atoms): 11 s on 4 vCPUs (AMD EPYC).", "def2-TZVPD single points in PySCF, in three functionals in SMD water, 3 runs (37 atoms): 535 to 639 s each on 8 vCPUs (AMD EPYC, Intel Xeon)."]}